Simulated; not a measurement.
{"formula": "Cs2NaInBi2", "space_group": "Ibam", "property": "spin–orbit splittings at the band edges", "method": {"name": "r²SCAN with spin–orbit coupling", "program": "dft", "known_error": "In our tests on 11 semiconductors with no atom heavier than tellurium, r²SCAN's split-off energies were typically 5% under the measured ones (in Carrier and Wei, arXiv:cond-mat/0403409), while its gaps are usually too narrow, and its spin splittings have had only one test against measurement (Sakano et al., arXiv:1205.3005)."}, "notes": ["The bands, and so the gap, were made self-consistent with spin–orbit coupling, with no atom moved.", "The crystal has an inversion, which with time reversal keeps every level twofold, so no band's spins are split.", "Coordinates of k are in the reciprocal axes of the conventional cell.", "The remaining notes are on the crystal's structure and ground state.", "The ground state's two gaps alone don't show whether spin–orbit coupling has inverted the bands.", "Without spin–orbit coupling, the gap in r²SCAN+rVV10 of a compound of Pb, Bi or Po can be far wider than the real one, as it is in PbTe and Bi₂Te₃.", "With spin–orbit coupling a gap in r²SCAN+rVV10 is usually too narrow, unless the bands are inverted, so it needn't be nearer the real one than the gap without."], "caution": "Some of these results are doubtful; see the notes after them.", "structure": {"cell": {"a": 7.504, "b": 17.389, "c": 7.456}, "sites": [["Cs", "8j", 0.2362, 0.17, 0], ["Na", "4a", 0, 0, 0.25], ["In", "4b", 0.5, 0, 0.25], ["Bi", "8j", 0.2207, 0.4041, 0]], "relaxed_in": "r²SCAN+rVV10", "starting_structure": "a calculated one from the Alexandria database"}, "values": {"r²SCAN_gap_without_the_coupling_eV": 0.7, "r²SCAN_gap_with_the_coupling_eV": 0.21, "valence_top_at": "zone-boundary point k = (0, 1, 0)", "conduction_bottom_at": "Γ", "valence_spin_splitting_meV": 0, "valence_spin_splitting_coefficient_α_eV_Å": 0, "conduction_spin_splitting_meV": 0, "conduction_spin_splitting_coefficient_α_eV_Å": 0}, "ground_state": {"method": "r²SCAN+rVV10", "program": "dft", "energy_above_hull_meV_per_atom": 0, "magnetic_order": "none"}, "notes_on_the_results": {"notes": ["In so narrow a gap the coupling may have inverted the bands, which this calculation doesn't check.", "Without the coupling, neither edge is a threefold level that lies clear of the other bands, so no split-off energy is given."]}, "run_times": {"this_property": ["r²SCAN single point, 2 runs (12 atoms): 12 s (3×3×3 k-mesh) and 20 s (75 k-points) on 4 vCPUs (Intel Xeon).", "r²SCAN single point with band energies (12 atoms, 48 k-points, bands at 77 k-points): 26 s on 16 vCPUs (Intel Xeon).", "r²SCAN single point with band energies (12 atoms, 48 k-points, bands at 16 k-points): 26 s on 4 vCPUs (Intel Xeon).", "r²SCAN+SOC single point with band energies (12 atoms, 32 k-points, with a search for the band edges over many further k-points): 43 s on 16 vCPUs (Intel Xeon).", "Together these used 22 vCPU-minutes."]}}